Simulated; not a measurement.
{"formula": "NiMnSe4", "space_group": "P2/m", "property": "Bader charges", "method": {"name": "r²SCAN+rVV10, with Bader's analysis of the density", "program": "our DFT code", "known_error": "In our tests on over 100 crystals, our DFT code's and VASP's mean charges of an element differed by 0.01 e in the median, and by about 0.3 e at most, in perchlorates, where our DFT code's match a calculation with all the electrons."}, "notes": ["Sites are numbered by element in the order of the structure's list, and are given only where an element's atoms differ by 0.05 e or more.", "A Bader charge is not an oxidation state: in a salt it's usually smaller, and in an alloy it also counts how the atoms share the space.", "Our own script averages the atoms' charges, and gives any maximum of the density on a bond between two like atoms of a non-metal or metalloid to those atoms.", "Electrons between the atoms, as in an electride, count as an atom's unless the density has a maximum there.", "The remaining notes are on the crystal's structure and ground state.", "Without a U, r²SCAN+rVV10 can turn an insulating sulfide or selenide with moments into a metal, as r²SCAN did GaV₄S₈ in our tests, though most such metals had no gap in HSE06 either.", "r²SCAN+rVV10 can give a metal moments that are too large, or that the real one lacks, and can choose the wrong order."], "structure": {"cell": {"a": 6.062, "b": 3.52, "c": 6.061, "beta": 109.63}, "sites": [["Ni", "1a", 0, 0, 0], ["Mn", "1e", 0.5, 0.5, 0], ["Se", "2m", 0.2478, 0, 0.7624], ["Se", "2n", 0.2355, 0.5, 0.2291]], "relaxed_in": "r²SCAN+rVV10", "starting_structure": "a calculated one from the Alexandria database"}, "values": {"mean_charges_e": {"Ni": 0.53, "Mn": 1.13, "Se": -0.41}, "charges_of_unlike_sites_e": {"Se1": -0.46, "Se2": -0.37}, "mean_basin_volumes_Å3": {"Ni": 10.3, "Mn": 10.0, "Se": 25.4}}, "ground_state": {"method": "r²SCAN+rVV10", "program": "our DFT code", "energy_above_hull_meV_per_atom": 42, "magnetic_order": "antiferromagnetic"}, "run_times": {"this_property": ["Our DFT code, r²SCAN+rVV10 single point with Bader charges (12 atoms, 336 k-points, spin-polarised): 42 s on 16 vCPUs (AMD EPYC)."]}}